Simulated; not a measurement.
{"formula": "HgPdIr2O6", "space_group": "Cmmm", "property": "plasma frequency and Fermi velocity", "method": {"name": "r²SCAN", "program": "The DFT code and BoltzTraP2 26.3.1", "known_error": "In our tests on 28 metals, its plasma frequencies missed the measured ones by 13% in the median and were mostly too high, most of all in the magnets Fe and FeSn, at 1.7 and 2.6 times the measured."}, "notes": ["BoltzTraP2 interpolated the bands from 1904 irreducible k-points. The sums over the Fermi surface are at 300 K, without spin–orbit coupling. The plasma frequency is Drude's, unscreened. All electrons are taken to have one mean free path λ, which isn't calculated. Correlations that make electrons heavier are left out."], "caution": "The crystal's structure or ground state is in some doubt; see the notes after the results.", "values": {"plasma_frequency_eV": 2.23, "rms_fermi_velocity_1e5_m_per_s": 2.16, "resistivity_times_mean_free_path_1e-16_ohm_m2": 23.8, "lowest_plasma_frequency_eV": 1.67, "highest_plasma_frequency_eV": 2.74, "resistivity_times_mean_free_path_along_best_axis_1e-16_ohm_m2": 17.9, "resistivity_times_mean_free_path_along_worst_axis_1e-16_ohm_m2": 33.1}, "structure": {"cell": {"a": 7.185, "b": 10.555, "c": 3.122}, "sites": [["Hg", "2a", 0, 0, 0], ["Pd", "2b", 0.5, 0, 0], ["Ir", "4f", 0.25, 0.25, 0.5], ["O", "4j", 0, 0.1831, 0.5], ["O", "8p", 0.2036, 0.3676, 0]], "relaxed_in": "r²SCAN", "starting_structure": "a calculated one from the Open Quantum Materials Database"}, "ground_state": {"method": "r²SCAN", "program": "dft", "energy_above_hull_meV_per_atom": 31, "magnetic_order": "none"}, "notes_on_the_results": {"notes": ["The plasma frequency is 2.74 eV along a, 2.15 along b and 1.67 along c, with a root mean square of 2.23. On their own k-mesh, these sums have 0.48 states per eV and atom at the Fermi level.", "The resistivity times λ is 17.9 × 10⁻¹⁶ Ω m² along a, 24.8 along b and 33.1 along c, with a harmonic mean of 23.8.", "The remaining notes are on the crystal's structure and ground state.", "Spin–orbit coupling takes the ground state's density of states at the Fermi level from 0.51 to 0.30 per eV per atom. So large a change may come from a sharp peak, and is then unreliable."]}, "run_times": {"this_property": ["r²SCAN single point with band energies (10 atoms, 384 k-points, bands at 120 k-points): 21 s on 4 vCPUs (Intel Xeon).", "r²SCAN single point with band energies, 7 runs (10 atoms, 384 k-points): from 8 s to 32 s (both of those: bands at 952 k-points) on 16 vCPUs, summing to 1.9 min.", "BoltzTraP2, band interpolation and Boltzmann transport, 4 runs (10 atoms, 4 bands): from 4 s (120 irreducible k-points) to 19 s (1,904 irreducible k-points) on 4 vCPUs (AMD EPYC), summing to 32 s.", "Together these used 34 vCPU-minutes."]}}